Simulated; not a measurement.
{"series": "A free film of polar orthorhombic (Pca2₁) ZrO2 with (111) faces, at its crystal's own lattice, bare", "what_changes": "the thickness", "about": "These values are gathered from the members' own records, and the series may have further members that aren't given here. A pair of members is compared in the methods that have both. The methods disagree on it if two put it in opposite orders, each by more than any stated margin, and it's otherwise too close to tell if one is within that margin. Signs are counted likewise. A percentage is null where the mean size is within the margin. Agreement between methods doesn't show that they're right.", "quantities": [{"quantity": "the film's energy over the compound's usual crystal, in meV per cation", "methods_and_checks": ["Single points, in VASP unless another code is named, on r²SCAN+rVV10 structures that the learned potential PET-MAD searched, at 0 K with static nuclei. One-shot HSE06 is HSE06's energy and levels on r²SCAN+rVV10's orbitals, without self-consistency. r²SCAN+rVV10's bare surface energies, as means over Wulff shapes, against 17 measured on oxides, nearly all by calorimetry on powders: 28% off on average (our mark is 25%), and 7 are too large in size; the changes between them are 79% off (mark 50%), and 37 of 49 go the right way. This missed our marks. The measurements disagree too: monoclinic ZrO2 has 3.45 J/m² by its heat of solution (Radha et al., 2009), and 1.93 by that of adsorbing water (Drazin and Castro, 2015). r²SCAN+rVV10's shifts of the outer atoms, against 18 from diffraction on TiO2, Al2O3, MgO and ZnO: 64% off on average (our mark is 40%), and 12 are too large in size; 16 of 18 have the right sign. This missed our marks. A search with twice the effort, from another seed, found a lower form, by over 0.02 J/m², in 0 of 40 bare films that keep their phase. The largest gain was 0.00 J/m², or 0% of their mean surface energy. The records give the forms so found, but a film with no such start may have missed as much."], "members": [{"member": "2 layers", "note": "Its faces have over 11 μC/cm² of uncancelled charge. Its polar shift is only rough, and can be off by up to 40% of the crystal's. It's taken from its middle cations' bonded anions alone, as the film is too thin or too rearranged for their whole cages.", "r²SCAN+rVV10": 1071.8, "r²SCAN": 928.3, "PBEsol": 888.2, "LDA": 1045.9, "one-shot HSE06": 870.5, "HSE06": 870.0}, {"member": "3 layers", "note": "Its faces have over 11 μC/cm² of uncancelled charge.", "r²SCAN+rVV10": 758.9, "r²SCAN": 665.1, "PBEsol": 638.9, "LDA": 735.6, "one-shot HSE06": 630.1, "HSE06": 629.7}, {"member": "4 layers", "note": "Its faces have over 11 μC/cm² of uncancelled charge.", "r²SCAN+rVV10": 590.4, "r²SCAN": 520.9, "PBEsol": 502.7, "LDA": 576.9, "one-shot HSE06": 497.5, "HSE06": 497.4}, {"member": "5 layers", "note": "Its faces have over 11 μC/cm² of uncancelled charge.", "r²SCAN+rVV10": 488.6, "r²SCAN": 435.1, "PBEsol": 421.0, "LDA": 478.2, "one-shot HSE06": 418.1}, {"member": "6 layers", "note": "Its faces have over 11 μC/cm² of uncancelled charge.", "r²SCAN+rVV10": 420.1, "r²SCAN": 377.3, "PBEsol": 366.3, "LDA": 412.5, "one-shot HSE06": 364.7}, {"member": "8 layers", "note": "Its faces have over 11 μC/cm² of uncancelled charge.", "r²SCAN+rVV10": 334.8, "r²SCAN": 305.5, "PBEsol": 298.2, "LDA": 330.5, "one-shot HSE06": 298.1}, {"member": "10 layers", "note": "A film that we count as having left this phase is 0.02 J/m² lower in r²SCAN+rVV10. Its faces have over 11 μC/cm² of uncancelled charge.", "r²SCAN+rVV10": 283.7, "r²SCAN": 262.5, "PBEsol": 257.5, "LDA": 281.9, "one-shot HSE06": 258.4}], "agreement": {"margin": 3.0, "all methods": {"on_each_member's_sign": {"agree": 7, "disagree": 0}, "on_each_pair's_order": {"agree": 21, "disagree": 0}}, "r²SCAN against r²SCAN+rVV10": {"on_each_member's_sign": {"agree": 7, "disagree": 0}, "on_each_pair's_order": {"agree": 21, "disagree": 0}, "mean_difference": -64.8, "mean_absolute_difference_as_percent_of_the_mean_size": 11.5, "mean_absolute_difference_in_changes_between_members_as_percent_of_their_mean_size": 15.4}, "PBEsol against r²SCAN+rVV10": {"on_each_member's_sign": {"agree": 7, "disagree": 0}, "on_each_pair's_order": {"agree": 21, "disagree": 0}, "mean_difference": -82.2, "mean_absolute_difference_as_percent_of_the_mean_size": 14.6, "mean_absolute_difference_in_changes_between_members_as_percent_of_their_mean_size": 19.9}, "LDA against r²SCAN+rVV10": {"on_each_member's_sign": {"agree": 7, "disagree": 0}, "on_each_pair's_order": {"agree": 21, "disagree": 0}, "mean_difference": -12.4, "mean_absolute_difference_as_percent_of_the_mean_size": 2.2, "mean_absolute_difference_in_changes_between_members_as_percent_of_their_mean_size": 3.4}, "one-shot HSE06 against r²SCAN+rVV10": {"on_each_member's_sign": {"agree": 7, "disagree": 0}, "on_each_pair's_order": {"agree": 21, "disagree": 0}, "mean_difference": -87.3, "mean_absolute_difference_as_percent_of_the_mean_size": 15.5, "mean_absolute_difference_in_changes_between_members_as_percent_of_their_mean_size": 22.2}, "HSE06 against r²SCAN+rVV10": {"on_each_member's_sign": {"agree": 3, "disagree": 0}, "on_each_pair's_order": {"agree": 3, "disagree": 0}, "mean_difference": -141.0, "mean_absolute_difference_as_percent_of_the_mean_size": 17.5, "mean_absolute_difference_in_changes_between_members_as_percent_of_their_mean_size": 22.6}}}, {"quantity": "the film's gap, in eV", "methods_and_checks": ["Single points, in VASP unless another code is named, on r²SCAN+rVV10 structures that the learned potential PET-MAD searched, at 0 K with static nuclei. One-shot HSE06 is HSE06's energy and levels on r²SCAN+rVV10's orbitals, without self-consistency. The crystals' ionisation energies in HSE06, one-shot or self-consistent, against 9 from photoemission on oxides and GaN: 7% off on average (our mark is 10%), and 3 are too large in size; the changes between them are 71% off (mark 50%), and 24 of 27 go the right way. This missed our marks. A search with twice the effort, from another seed, found a lower form, by over 0.02 J/m², in 0 of 40 bare films that keep their phase. The largest gain was 0.00 J/m², or 0% of their mean surface energy. The records give the forms so found, but a film with no such start may have missed as much. One-shot gaps are wider than self-consistent ones by 10% in TiO2, 32% in CeO2, and within 5% of them in our other compounds that had both."], "members": [{"member": "2 layers", "note": "Its faces have over 11 μC/cm² of uncancelled charge. Its polar shift is only rough, and can be off by up to 40% of the crystal's. It's taken from its middle cations' bonded anions alone, as the film is too thin or too rearranged for their whole cages.", "r²SCAN+rVV10": 4.16, "one-shot HSE06": 5.36, "HSE06": 5.24}, {"member": "3 layers", "note": "Its faces have over 11 μC/cm² of uncancelled charge.", "r²SCAN+rVV10": 3.71, "one-shot HSE06": 4.9, "HSE06": 4.75}, {"member": "4 layers", "note": "Its faces have over 11 μC/cm² of uncancelled charge.", "r²SCAN+rVV10": 3.26, "one-shot HSE06": 4.47, "HSE06": 4.27}, {"member": "5 layers", "note": "Its faces have over 11 μC/cm² of uncancelled charge.", "r²SCAN+rVV10": 2.89, "one-shot HSE06": 4.1}, {"member": "6 layers", "note": "Its faces have over 11 μC/cm² of uncancelled charge.", "r²SCAN+rVV10": 2.5, "one-shot HSE06": 3.71}, {"member": "8 layers", "note": "Its faces have over 11 μC/cm² of uncancelled charge.", "r²SCAN+rVV10": 1.77, "one-shot HSE06": 2.98}, {"member": "10 layers", "note": "A film that we count as having left this phase is 0.02 J/m² lower in r²SCAN+rVV10. Its faces have over 11 μC/cm² of uncancelled charge.", "r²SCAN+rVV10": 1.03, "one-shot HSE06": 2.24}], "agreement": {"margin": 0.05, "all methods": {"on_each_member's_sign": {"agree": 7, "disagree": 0}, "on_each_pair's_order": {"agree": 21, "disagree": 0}}, "one-shot HSE06 against r²SCAN+rVV10": {"on_each_member's_sign": {"agree": 7, "disagree": 0}, "on_each_pair's_order": {"agree": 21, "disagree": 0}, "mean_difference": 1.21, "mean_absolute_difference_as_percent_of_the_mean_size": 43.7, "mean_absolute_difference_in_changes_between_members_as_percent_of_their_mean_size": 0.6}, "HSE06 against r²SCAN+rVV10": {"on_each_member's_sign": {"agree": 3, "disagree": 0}, "on_each_pair's_order": {"agree": 3, "disagree": 0}, "mean_difference": 1.04, "mean_absolute_difference_as_percent_of_the_mean_size": 28.1, "mean_absolute_difference_in_changes_between_members_as_percent_of_their_mean_size": 7.8}}}, {"quantity": "the vacuum's level beside the polarisation's negative face, over that beside its positive one, in eV", "methods_and_checks": ["Single points, in VASP unless another code is named, on r²SCAN+rVV10 structures that the learned potential PET-MAD searched, at 0 K with static nuclei. One-shot HSE06 is HSE06's energy and levels on r²SCAN+rVV10's orbitals, without self-consistency. It hasn't been checked against measurements. A search with twice the effort, from another seed, found a lower form, by over 0.02 J/m², in 0 of 40 bare films that keep their phase. The largest gain was 0.00 J/m², or 0% of their mean surface energy. The records give the forms so found, but a film with no such start may have missed as much."], "members": [{"member": "2 layers", "note": "Its faces have over 11 μC/cm² of uncancelled charge. Its polar shift is only rough, and can be off by up to 40% of the crystal's. It's taken from its middle cations' bonded anions alone, as the film is too thin or too rearranged for their whole cages.", "r²SCAN+rVV10": 0.35, "r²SCAN": 0.35, "PBEsol": 0.32, "LDA": 0.33}, {"member": "3 layers", "note": "Its faces have over 11 μC/cm² of uncancelled charge.", "r²SCAN+rVV10": 0.77, "r²SCAN": 0.78, "PBEsol": 0.71, "LDA": 0.71}, {"member": "4 layers", "note": "Its faces have over 11 μC/cm² of uncancelled charge.", "r²SCAN+rVV10": 1.07, "r²SCAN": 1.06, "PBEsol": 0.97, "LDA": 0.98}, {"member": "5 layers", "note": "Its faces have over 11 μC/cm² of uncancelled charge.", "r²SCAN+rVV10": 1.44, "r²SCAN": 1.44, "PBEsol": 1.31, "LDA": 1.32}, {"member": "6 layers", "note": "Its faces have over 11 μC/cm² of uncancelled charge.", "r²SCAN+rVV10": 1.84, "r²SCAN": 1.84, "PBEsol": 1.65, "LDA": 1.68}, {"member": "8 layers", "note": "Its faces have over 11 μC/cm² of uncancelled charge.", "r²SCAN+rVV10": 2.56, "r²SCAN": 2.55, "PBEsol": 2.31, "LDA": 2.33}, {"member": "10 layers", "note": "A film that we count as having left this phase is 0.02 J/m² lower in r²SCAN+rVV10. Its faces have over 11 μC/cm² of uncancelled charge.", "r²SCAN+rVV10": 3.3, "r²SCAN": 3.3, "PBEsol": 2.98, "LDA": 3.02}], "agreement": {"margin": 0.05, "all methods": {"on_each_member's_sign": {"agree": 7, "disagree": 0}, "on_each_pair's_order": {"agree": 21, "disagree": 0}}, "r²SCAN against r²SCAN+rVV10": {"on_each_member's_sign": {"agree": 7, "disagree": 0}, "on_each_pair's_order": {"agree": 21, "disagree": 0}, "mean_difference": -0.00143, "mean_absolute_difference_as_percent_of_the_mean_size": 0.3, "mean_absolute_difference_in_changes_between_members_as_percent_of_their_mean_size": 0.6}, "PBEsol against r²SCAN+rVV10": {"on_each_member's_sign": {"agree": 7, "disagree": 0}, "on_each_pair's_order": {"agree": 21, "disagree": 0}, "mean_difference": -0.154, "mean_absolute_difference_as_percent_of_the_mean_size": 9.5, "mean_absolute_difference_in_changes_between_members_as_percent_of_their_mean_size": 10.2}, "LDA against r²SCAN+rVV10": {"on_each_member's_sign": {"agree": 7, "disagree": 0}, "on_each_pair's_order": {"agree": 21, "disagree": 0}, "mean_difference": -0.137, "mean_absolute_difference_as_percent_of_the_mean_size": 8.5, "mean_absolute_difference_in_changes_between_members_as_percent_of_their_mean_size": 9.0}}}, {"quantity": "the polar shift in the film's middle, as a percentage of the crystal's", "methods_and_checks": ["Single points, in VASP unless another code is named, on r²SCAN+rVV10 structures that the learned potential PET-MAD searched, at 0 K with static nuclei. One-shot HSE06 is HSE06's energy and levels on r²SCAN+rVV10's orbitals, without self-consistency. It hasn't been checked against measurements. A search with twice the effort, from another seed, found a lower form, by over 0.02 J/m², in 0 of 40 bare films that keep their phase. The largest gain was 0.00 J/m², or 0% of their mean surface energy. The records give the forms so found, but a film with no such start may have missed as much."], "members": [{"member": "2 layers", "note": "Its faces have over 11 μC/cm² of uncancelled charge. Its polar shift is only rough, and can be off by up to 40% of the crystal's. It's taken from its middle cations' bonded anions alone, as the film is too thin or too rearranged for their whole cages."}, {"member": "3 layers", "note": "Its faces have over 11 μC/cm² of uncancelled charge.", "r²SCAN+rVV10": 74.0}, {"member": "4 layers", "note": "Its faces have over 11 μC/cm² of uncancelled charge.", "r²SCAN+rVV10": 77.0}, {"member": "5 layers", "note": "Its faces have over 11 μC/cm² of uncancelled charge.", "r²SCAN+rVV10": 74.0}, {"member": "6 layers", "note": "Its faces have over 11 μC/cm² of uncancelled charge.", "r²SCAN+rVV10": 73.0}, {"member": "8 layers", "note": "Its faces have over 11 μC/cm² of uncancelled charge.", "r²SCAN+rVV10": 72.0}, {"member": "10 layers", "note": "A film that we count as having left this phase is 0.02 J/m² lower in r²SCAN+rVV10. Its faces have over 11 μC/cm² of uncancelled charge.", "r²SCAN+rVV10": 71.0}]}]}